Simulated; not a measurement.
{"formula": "Ca3MgRh", "space_group": "C2/m", "property": "optical response and colour of a metal", "method": {"name": "r²SCAN", "program": "dft", "known_error": "In our tests on 21 metals, its reflectance near 633 nm missed the measured one by 4 percentage points in the median, but by 19 to 28 in copper, TiN and AuAl₂, and in an earlier test by 38 in VN."}, "notes": ["The spectrum is that of independent particles, without local fields or spin–orbit coupling. The free electrons' damping isn't calculated, but taken as 0.1 eV. The transitions between bands are smeared by 0.1 eV, and their lifetimes, which would smooth peaks and dips, are left out.", "A reflectance is a flat surface's at normal incidence, and the colour is that of its mirror reflection in daylight. They and ε are means over polarisations. The film is free-standing and has that mean ε, and the sunlight is AM1.5G. The sphere is far smaller than the wavelength, and a value for a range is a mean over photon energy.", "The lowest plasmon is taken as the first energy at which ε₁ rises through zero with an ε₂ under 2, or under 5 if that zero is sharp. The strongest peak of energy loss can lie far higher. Over 8 eV ε₁ often grazes zero, so the plasmon can be many eV wide, and another zero could have counted. Its energy hasn't been tested against measurement."], "structure": {"cell": {"a": 12.653, "b": 5.188, "c": 8.836, "beta": 95.22}, "sites": [["Ca", "4i", 0.1121, 0, 0.3627], ["Ca", "4i", 0.1517, 0, 0.9132], ["Ca", "4i", 0.366, 0, 0.3664], ["Mg", "4i", 0.4211, 0, 0.8624], ["Rh", "4i", 0.2635, 0, 0.6452]], "relaxed_in": "r²SCAN", "starting_structure": "a calculated one from the Alexandria database"}, "values": {"unscreened_plasma_energy_of_free_electrons_eV": 3.38, "least_unscreened_plasma_energy_over_polarisations_eV": 2.87, "polarisation_of_plasmon_and_onset": "in the direction in which the crystal conducts best", "lowest_plasmon_eV": 9.55, "interband_onset_eV": null, "reflectance_percent": {"450 nm": 54, "550 nm": 56, "633 nm": 60, "650 nm": 61}, "permittivity_at_633_nm": {"ε1": -6.1, "ε2": 8.3}, "interband_ε2": {"0.5 eV": 80, "0.75 eV": 40, "1 eV": 23, "1.25 eV": 15, "1.5 eV": 11, "2 eV": 8.1, "3 eV": 4.8, "5 eV": 4.3}, "plasmonic_quality_−ε1/ε2_at_633_nm": 0.74, "colour_CIELAB": {"L*": 80, "a*": 1, "b*": 3, "C*": 3}, "sunlight_absorbed_by_an_opaque_piece_percent": 34, "daylight_through_a_10_nm_film_percent": 46, "width_of_hyperbolic_range_eV": 0.0, "absorption_of_a_small_sphere_in_water_um2_per_um3": {"400 to 700 nm": 41, "700 to 1350 nm": 6.9}, "mean_interband_ε2_from_800_to_2500_nm": 29}, "ground_state": {"method": "r²SCAN", "program": "dft", "energy_above_hull_meV_per_atom": 77, "magnetic_order": "none"}, "notes_on_the_results": {"notes": ["The free electrons' plasma energy is 3.38 eV (3.7 at 43° from a, 3.5 along b and 2.9 at 38° from c). The plasmon is given for light polarised in the direction in which the crystal conducts best. That polarisation's ε₁ first rises through zero at 4.35 eV, but with an ε₂ of 2.7 that is too damped to count as a plasmon. With such a loss a zero counts only if its width is under a fifth of its energy, and this one's width is 2.58 eV. The lowest zero that is sharp, or has little loss, is the plasmon at 9.55 eV.", "Up to 8 eV, the mean ε₂ of the transitions between bands has a local peak of 4.4 at 5.1 eV. For light polarised in the direction in which the crystal conducts best, the ε₂ of the transitions between bands is already over 1 at 0.3 eV, the lowest energy that is looked at, so no onset is given. A clear window, in which it stays under 1 just above the plasmon, is looked for only where the plasmon lies under 5 eV.", "At 633 nm, by axis, ε is −8.7 + 6.6i at 39° from c, −5.6 + 9.7i along b and −4.1 + 8.7i at 34° from a. Depending on the polarisation, the reflectance runs from 53 to 70%, a contrast of 17 points.", "Between 0.5 and 5 eV, a small sphere of it in water absorbs with its most prominent peak at 3.39 eV, where its cross-section for each volume is 85 μm² per μm³ and ε is −2.4 + 2.9i for the polarisation that absorbs most. The sphere's plasmon needs ε₁ near −3.5 and a small ε₂.", "From 4.12 eV to 5.06 eV, ε₁ is negative for one polarisation and positive for another. But to count as hyperbolic it has to be larger in size than ε₂ in both, and no such range is 0.05 eV wide. Within that stretch it comes nearest at 4.68 eV, where ε is −0.71 + 4.3i perpendicular to the ab plane and 0.52 + 3.7i along a."]}, "run_times": {"this_property": ["r²SCAN single point with independent-particle optics (10 atoms, 225 k-points, 177 bands, k·p interpolation between the k-points): 59 s on 16 vCPUs (AMD EPYC)."]}}